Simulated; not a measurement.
{"formula": "AlNbO4", "space_group": "C2/m", "property": "effective masses", "method": {"name": "r²SCAN without spin–orbit coupling or phonons, as the bare bands' conductivity masses, averaged over each edge's carriers at 300 K", "program": "The DFT code and BoltzTraP2 26.3.1", "known_error": "We have no test on bands as narrow as its holes', whose masses depend strongly on the functional, and whose real carriers often hop as small polarons, while in our tests the electrons' masses of 12 semiconductors were 8% off HSE06's."}, "notes": ["A carrier's mass is the harmonic mean over directions.", "The distance to the next band is the least at one k-point, among the states within 0.1 eV of the edge.", "Values are capped at 50 mₑ. A heavier mass is only rough, and the interpolation's noise can make it far too light.", "Coordinates of k are in the reciprocal axes of the conventional cell.", "The remaining notes are on the crystal's structure and ground state.", "A crystal with this formula and space group has been made, but this one began from another, predicted structure, and needn't have the same arrangement of atoms.", "In a wide-gap oxide of Ti, V, Nb, Ta, Mo or W, the gap in r²SCAN is typically 0 to 15% below the measured edge of absorption, by our tests."], "caution": "The crystal's structure or ground state is in some doubt; see the notes after the results.", "structure": {"cell": {"a": 12.052, "b": 3.76, "c": 13.015, "beta": 106.65}, "sites": [["Al", "4i", 0.0946, 0, 0.3439], ["Al", "4i", 0.195, 0, 0.1537], ["Nb", "4i", 0.1074, 0, 0.8655], ["Nb", "4i", 0.1979, 0, 0.6347], ["O", "4i", 0.0573, 0, 0.188], ["O", "4i", 0.0621, 0, 0.683], ["O", "4i", 0.1332, 0, 0.0086], ["O", "4i", 0.1379, 0, 0.4924], ["O", "4i", 0.258, 0, 0.3223], ["O", "4i", 0.269, 0, 0.8289], ["O", "4i", 0.3522, 0, 0.1469], ["O", "4i", 0.3693, 0, 0.6525]], "relaxed_in": "r²SCAN", "starting_structure": "a calculated one from the Materials Project"}, "values": {"electron_mass_mₑ": 2.1, "electron_masses_by_direction_mₑ": {"along b": 1.1, "at 10° from a": 2.4, "at 10° from the normal to the ab plane": 9.9}, "electron_density_of_states_mass_mₑ": 2.2, "effective_density_of_conduction_states_at_300_K_per_cm3": 8.3e+19, "conduction_bottom_at": "Γ", "distance_to_the_next_conduction_band_eV": 0.03, "hole_mass_mₑ": 8.6, "hole_masses_by_direction_mₑ": {"along b": 5.5, "at 2° from a": 6.6, "at 2° from the normal to the ab plane": "over 50"}, "hole_density_of_states_mass_mₑ": 9.0, "effective_density_of_valence_states_at_300_K_per_cm3": 6.8e+20, "valence_top_at": "near k = (0.99, 0.21, −0.47)", "distance_to_the_next_valence_band_eV": 0.09}, "ground_state": {"method": "r²SCAN", "program": "dft", "energy_above_hull_meV_per_atom": 39, "magnetic_order": "none"}, "notes_on_the_results": {"notes": ["Holes, whose edge lies at a point near k = (0.99, 0.21, −0.47): 5.49 mₑ along b, 6.62 at 2° from a and 69 at 2° from the normal to the ab plane, with a harmonic mean of 8.63. Their density-of-states mass, with all bands and valleys, is 9.01 mₑ. At the edge's own wavevector, the next band lies 0.29 eV lower. Among the states within 0.1 eV of the edge, that vertical distance falls to about 0.09 eV.", "The remaining notes are on the crystal's structure and ground state.", "The crystal lies 39 meV per atom above another structure of this formula, one from the Materials Project in space group C2/m too but with its atoms arranged differently."]}, "run_times": {"this_property": ["r²SCAN single point with band energies, 5 runs (24 atoms, 36 k-points): from 9 s (bands at 64 k-points) to 27 s (bands at 320 k-points) on 16 vCPUs (AMD EPYC), summing to 1.7 min.", "r²SCAN single point with band energies (24 atoms, 36 k-points, bands at 1 k-point): 9 s on 4 vCPUs (AMD EPYC).", "BoltzTraP2, band interpolation and Boltzmann transport (24 atoms, 5 bands, 554 irreducible k-points): 6 s on 4 vCPUs (AMD EPYC).", "Together these used 29 vCPU-minutes."]}}